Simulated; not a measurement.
{"material": "amorphous Si₅₂La₂₅Zr₂₃ oxide", "nominal_atomic_percent": {"La": 8.7, "O": 65.22, "Si": 18.09, "Zr": 8.0}, "how_its_cells_were_made": "The learned potential PET-MAD-S 1.6 cooled 6 melts of about 100 atoms (starting temperature 4100 to 4300 K) at 90 to 94 K/ps, with its pressure corrected to DFT's, to 45% of their starting temperature, and then to 300 K in a few ps. VASP, in r²SCAN+rVV10 without spin, then relaxed each glass's atoms and volume at 0 K. Springs kept the hot anions from pairing. So fast a quench leaves more disorder than a real glass has, and the composition may really crystallise or unmix.", "cell": "Number 3 of 6. One cell's values scatter about the glass's.", "atoms_in_the_cell": {"La": 8, "O": 64, "Si": 18, "Zr": 8}, "structure": {"method": "A learned potential's quench, last relaxed in r²SCAN+rVV10 by our DFT code.", "cubic_cell_side_angstrom": 11.23, "positions_angstrom": {"La": [[9.8, 2.98, 6.24], [4.41, 1.14, 6.74], [5.75, 2.08, 10.62], [0.38, 5.27, 9.03], [1.42, 3.48, 1.39], [8.57, 8.19, 8.44], [7.96, 5.0, 0.35], [8.3, 8.97, 1.45]], "O": [[7.19, 8.52, 10.34], [7.01, 10.22, 8.19], [5.43, 9.0, 1.79], [2.71, 1.14, 10.45], [8.3, 1.02, 6.76], [10.82, 1.0, 7.84], [4.11, 6.56, 6.26], [1.96, 4.23, 3.54], [4.01, 8.95, 10.66], [4.03, 0.68, 4.61], [1.63, 6.26, 4.99], [5.6, 0.33, 2.32], [0.99, 0.89, 1.27], [1.38, 6.92, 10.61], [5.56, 5.07, 7.58], [3.18, 3.53, 5.97], [6.14, 1.39, 8.28], [4.2, 6.4, 0.56], [10.22, 10.02, 9.15], [4.17, 3.03, 9.44], [6.55, 0.63, 4.84], [9.86, 10.58, 0.89], [3.36, 10.84, 1.3], [1.63, 10.73, 7.1], [8.39, 3.92, 2.57], [2.25, 2.21, 8.01], [6.98, 6.42, 1.87], [8.33, 10.21, 3.24], [7.48, 3.51, 9.82], [1.37, 10.1, 10.92], [10.38, 7.84, 0.41], [10.55, 11.01, 5.53], [8.19, 9.27, 6.0], [1.02, 1.76, 5.85], [0.9, 6.06, 1.98], [5.68, 10.88, 11.09], [0.67, 4.12, 6.81], [10.69, 7.39, 8.68], [5.4, 2.63, 3.46], [10.89, 3.53, 3.22], [9.64, 5.24, 4.92], [9.11, 1.85, 4.13], [8.35, 5.84, 9.25], [7.87, 4.27, 7.15], [1.62, 3.57, 10.23], [6.09, 3.72, 1.09], [3.97, 7.36, 3.93], [4.95, 7.47, 8.66], [8.52, 0.8, 9.31], [5.59, 8.69, 5.59], [10.8, 1.16, 10.43], [3.09, 5.73, 8.63], [6.63, 5.0, 4.98], [2.07, 8.58, 8.64], [3.65, 2.95, 1.43], [9.84, 1.97, 1.48], [7.26, 6.91, 6.63], [10.45, 5.15, 0.19], [3.01, 8.89, 6.08], [9.84, 3.71, 8.54], [4.06, 10.32, 8.04], [4.59, 5.02, 2.95], [9.74, 6.43, 2.48], [7.44, 7.57, 4.05]], "Si": [[9.51, 2.77, 2.87], [6.78, 5.32, 6.54], [5.38, 1.02, 3.79], [2.69, 9.58, 7.54], [1.8, 3.0, 6.64], [10.61, 0.72, 0.76], [7.49, 0.54, 8.06], [2.15, 0.09, 0.34], [4.4, 6.17, 7.83], [4.92, 3.56, 2.21], [10.1, 0.41, 9.19], [4.14, 7.99, 5.41], [8.36, 4.32, 8.74], [2.67, 2.54, 9.58], [0.4, 0.37, 6.53], [7.13, 8.18, 5.5], [4.95, 10.48, 1.29], [10.78, 6.43, 1.14]], "Zr": [[8.11, 5.66, 3.69], [0.36, 8.63, 10.02], [8.52, 11.12, 4.9], [3.25, 5.16, 4.62], [5.58, 9.42, 9.56], [3.29, 7.2, 10.21], [5.09, 7.0, 2.15], [0.24, 5.47, 3.87]]}}, "density": {"method": "The volume that VASP's r²SCAN+rVV10 gave after the learned potential's quench.", "known_error": "It was 4% from the measured density (root mean square) in 45 oxide glasses and dense films.", "g_per_cm3": 3.95}, "thermal_conductivity": {"method": "Calculated by the harmonic theory of Allen and Feldman, in r²SCAN+rVV10 without spin, by our plane-wave PAW DFT code. That relaxed the cell's atoms again at its volume, to 0.003 eV/Å, and found its force constants by perturbation theory, at 500 eV and Γ. They were interpolated to 4×4×4 wavevectors, with the long-ranged forces of the Born charges. A mode's diffusivity sums its couplings to the others by the heat flux, and we gave that sum's delta function a Gaussian's standard deviation of 1.3 meV, which is four spacings of the lower half of the modes. The modes have Bose–Einstein statistics, and the structure is frozen at every temperature. Anharmonicity, the long free paths of sound waves, any electrons' heat and a film's interfaces are left out.", "known_error": "It usually reads low, and it failed its check on films. For about 55 bulk oxide glasses at room temperature, it gave a median 0.8 of the measured value, and 0.65 to 1.1 for eight in ten. About a quarter of those were measured as diffusivities, which we multiplied by our own heat capacities. For 19 oxide and nitride films the median was 0.8 too, but that range was 0.5 to 1.6, and it predicted the changes between one laboratory's films no better than assuming none. In–Zn and In–Ga–Zn oxides read 0.45 to 0.75, and no oxide of Hf or Zr could be checked. Other temperatures are nearly unchecked, and the cold values can be much lower still, as Si₃N₄'s was at 100 K.", "cautions": ["Some of these results are doubtful; see the notes after them."], "at_300_k_w_per_m_k": 0.641, "along_x_y_and_z_at_300_k_w_per_m_k": [0.682, 0.569, 0.672], "by_temperature_w_per_m_k": {"100 K": 0.349, "150 K": 0.463, "200 K": 0.542, "250 K": 0.599, "300 K": 0.641, "400 K": 0.698, "500 K": 0.733, "600 K": 0.756}, "notes_on_the_results": {"cautions": ["In this cell, some interpolated modes away from Γ are imaginary, and are left out."]}}, "dielectric_response": {"method": "Perturbation theory in r²SCAN+rVV10 by our DFT code, on a shifted 2×2×2 mesh, with the ions' part from the harmonic modes at Γ. One soft mode can dominate that part in a cell.", "known_error": "These weren't themselves checked against measurements. In 356 oxide cells both constants were a median 2% above those of a method in VASP, whose static constant erred by about 25% against measured oxides. That one was 1.6 to 1.8 times too high for five of nine films with much La or Zr, and only 0.4 to 0.6 of the four highest measured constants, those of Nb₂O₅, SrTa₂O₆, LaLuO₃ and a bismuth borate.", "electronic_dielectric_constant": 3.09, "static_dielectric_constant": 11.8, "mean_born_charges_e": {"La": 4.05, "O": -2.03, "Si": 3.35, "Zr": 4.63}}, "run_times": ["r²SCAN+rVV10 relaxation, perturbation theory with a field and Allen–Feldman sums in our DFT code (98 atoms): 336 s on 16 vCPUs (AMD EPYC)."]}